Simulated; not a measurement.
{"formula": "NiPd5", "space_group": "P-62m", "property": "relaxed structure and formation energy", "method": {"name": "r²SCAN", "program": "dft", "known_error": "On magnetic metals in our tests, it missed measured formation enthalpies by 0.08 eV per atom and volumes by 2% on average. Its competing phases and elements may have used any of our builds. Put on one zero, their energies agreed within 0.13 meV per atom in nine of ten, but about one magnetic run in fifty ended in another state."}, "notes": ["A learned potential took the relaxation's first steps, and DFT finished it. No distortion of lower symmetry was looked for, except any that an order of spins or orbitals brings, so the crystal may be unstable against one.", "The hull is built from a list of measured and predicted phases of these elements, in the same method. Most of those were relaxed by a learned potential and then loosely by DFT, which in a few left the potential's cell as it was.", "In our tests the cohesive energies of 22 transition metals missed by 0.4 eV per atom on average, and a compound carries its elements' errors in proportion.", "The states at the Fermi level are averaged over about 0.1 eV.", "A label such as Pd1 counts that element's sites, in the structure's order.", "The formation energy is relative to ferromagnetic fcc Ni and fcc Pd (ferromagnetic in r²SCAN, unlike the real metal; the moments lower that metal by about 10 meV per Pd atom).", "r²SCAN can give a metal moments that are too large, or that the real one lacks, and can choose the wrong order."], "caution": "Some of these results are doubtful; see the notes after them.", "values": {"formation_energy_eV_per_atom": 0.037, "energy_above_hull_meV_per_atom": 52, "cohesive_energy_eV_per_atom": 4.15, "band_gap_eV": 0.0, "states_at_fermi_level_per_eV_per_atom": 0.98, "unenhanced_sommerfeld_coefficient_mJ_per_K2_per_mol_of_atoms": 2.32, "density_g_per_cm3": 11.28, "volume_Å3_per_atom": 14.49, "magnetic_order": "ferromagnetic", "kind_of_order_is_decided_in_this_method": true, "net_moment_μB_per_formula_unit": 2.66, "dimensions_of_bonding": 3, "is_polar": false, "nearest_neighbours_Å": {"Pd–Pd": 2.7, "Ni–Pd": 2.72}, "neighbours": {"Ni": "12 Pd (6 at 2.72 and 6 at 2.74 Å) [anticuboctahedron]", "Pd1": "3 Ni at 2.72 Å and 9 Pd (3 at 2.72 and 6 at 2.76 Å) [anticuboctahedron]", "Pd2": "10 Pd (2 at 2.70, 4 at 2.74 and 4 at 2.76 Å) and 2 Ni at 2.74 Å [anticuboctahedron]"}, "lowest_mixture_of_other_formulas": [{"formula": "NiPd3", "space_group": "P4/mmm", "share_of_atoms": 0.667, "formation_energy_eV_per_atom": -0.023, "structure_is_by_analogy": true}, {"formula": "Pd", "share_of_atoms": 0.333}], "energy_above_that_mixture_meV_per_atom": 52}, "structure": {"cell": {"a": 4.714, "c": 4.518}, "sites": [["Ni", "1a", 0, 0, 0], ["Pd", "2c", "1/3", "2/3", 0], ["Pd", "3g", 0.3301, 0, 0.5]], "relaxed_in": "r²SCAN", "before_relaxation": {"source": "a calculated one from the Alexandria database", "space_group": "P-62m", "cell": {"a": 4.768, "c": 4.535}, "sites": [["Ni", "1a", 0, 0, 0], ["Pd", "2c", "1/3", "2/3", 0], ["Pd", "3g", 0.3271, 0, 0.5]]}}, "notes_on_the_results": {"notes": ["Another structure of this formula, one from Alexandria in space group P4/mmm, lies 48 meV per atom below the crystal. That structure has a formation energy of −0.011 eV per atom and 14.3 Å³ per atom, and is listed with 6 atoms in its primitive cell. On its own mesh of k-points, that structure's gap is zero in r²SCAN.", "A distortion to a lower symmetry shifts atoms by up to 0.05 Å, which is averaged out in the structure that is given."]}, "run_times": {"relaxation_and_ground_state": ["The learned potential PET-OMat, first guess at the structure, which DFT may not use (6 atoms): 11 s on 4 vCPUs (AMD EPYC).", "r²SCAN single point, 10 runs (spin-polarised): from 20 s (6 atoms, 5×5×5 k-mesh) to 2.0 min (6 atoms, 11×11×11 k-mesh) on 4 vCPUs (AMD EPYC), summing to 10 min.", "r²SCAN relaxation, 3 runs (6 atoms, spin-polarised): from 48 s (576 k-points, 5 steps) to 94 s (11×11×11 k-mesh, 5 steps) on 16 vCPUs (AMD EPYC), summing to 3.7 min.", "r²SCAN single point, 2 runs (6 atoms): 9 s (9×9×9 k-mesh, light settings) and 87 s (1,024 k-points, spin-polarised) on 4 vCPUs (AMD EPYC).", "r²SCAN single point, 7 runs (spin-polarised): from 22 s (12 atoms, 450 k-points, light settings) to 2.1 min (24 atoms, 396 k-points) on 16 vCPUs (AMD EPYC), summing to 8.5 min.", "r²SCAN relaxation, 7 runs (spin-polarised): from 26 s (12 atoms, 216 k-points, 6 steps) to 4.5 min (24 atoms, 396 k-points, 6 steps) on 16 vCPUs (AMD EPYC), summing to 14 min.", "r²SCAN single point with band energies (6 atoms, 1,024 k-points, bands at 394 k-points, spin-polarised): 39 s on 16 vCPUs (AMD EPYC).", "Together these used 8.0 vCPU-hours."]}}